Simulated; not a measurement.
{"formula": "ZnWO3F2", "space_group": "Cmcm", "property": "point defect", "of": {"defect": "F vacancy"}, "method": {"name": "HSE06 supercell at one k-point, with the atoms held where r²SCAN left them after a search in PBEsol, and corrected for its size", "program": "VASP 6.6.1, with our DFT code for the band gap and the permittivities, and pydefect 0.10.1 for the correction", "known_error": "Seven anion vacancies' levels were 0.5 eV from measured ones on average."}, "notes": ["Charges from +1 to −1 were calculated, in a supercell of 70 atoms whose images lie 9.6 Å apart. There, at one mean-value k-point, away from Γ, VASP relaxed seven defect structures with PBEsol, and then, with r²SCAN, the best at each charge that the defect held. A relaxation stops, often at its first step in the second functional, once it is predicted to gain under 4 meV more in the first or 8 meV in the second, and that gain is counted. One that runs out of steps may have up to 50 meV left. The size correction (after Kumagai and Oba) uses a static permittivity of 9 to 62 by axis.", "Only the nearest neighbours are listed, so longer bonds may be left out.", "In such a compound of W, HSE06's gap may be too wide as well as too narrow, and the levels' depths err with it.", "The remaining notes are on the crystal's structure and ground state.", "In a wide-gap oxide of Ti, V, Nb, Ta, Mo or W, the gap in r²SCAN is typically 0 to 15% below the measured edge of absorption, by our tests."], "caution": "Some of these results are doubtful; see the notes after them.", "values": {"host_band_gap_eV": 5.04, "stable_charges": null, "transition_levels": [{"charges": "+1/-1", "above_valence_band_eV": null, "below_conduction_band_eV": null}]}, "structure": {"cell": {"a": 3.655, "b": 10.042, "c": 9.627}, "sites": [["Zn", "4a", 0, 0, 0], ["W", "4c", 0, 0.2686, 0.25], ["O", "4c", 0, 0.8136, 0.25], ["O", "8f", 0, 0.157, 0.11], ["F", "8f", 0, 0.4296, 0.1095]], "relaxed_in": "r²SCAN", "starting_structure": "a calculated one from the Open Quantum Materials Database"}, "ground_state": {"method": "r²SCAN", "program": "our DFT code", "energy_above_hull_meV_per_atom": 14, "magnetic_order": "none"}, "notes_on_the_results": {"notes": ["VASP then ran HSE06 on three of the defect's structures and on the perfect cell, with the atoms held. Those are the states that were stable in r²SCAN or might become so, and the hybrid hasn't tested any other charge. The valence-band top is the perfect cell's highest level, moved by r²SCAN's step from its k-point to the true top, and the gap of 5.0 eV is HSE06's by our DFT code. These values leave out spin–orbit coupling, which narrows the ground state's gap by 0.03 eV.", "As the Fermi level rises through the gap, the defect's charge seems to go from +1 to −1. (+1/−1) isn't settled: at a charge of 0, the study in r²SCAN, with self-interaction taken out, traps its electron, and the hybrid binds it less than that study does, and by under 0.6 eV if at all, on a structure from that study. Whatever that state's energy, the charges +1 and −1 cross 4.81 eV above the valence-band top and 0.23 eV below the conduction-band bottom, so the donor level is at least that deep. The charge of −1 may not be stable at all, since the state at a charge of 0 may lie lower.", "Counting from the valence-band top, the study from r²SCAN's energies, in the same gap, has (+1/0) at 4.43 eV. That study's energy at a charge of 0 isn't plain r²SCAN's, whose self-interaction tends to spread a carrier. The trapped electron's energy is taken from its orbital, as calculated in the same structure without that carrier.", "At a charge of +1, its nearest W (at first 2.11 Å away) moves about 0.15 Å outwards, its 2 nearest Zn (at first 2.22 Å away) move about 0.4 Å outwards, its nearest F (at first 2.54 Å away) moves about 0.15 Å inwards, and its 2 nearest O (at first 2.55 Å away) move about 0.25 Å inwards. At a charge of −1, one Zn atom nearby moves 1.0 Å towards the site, and then has 3 O at 2.00 to 2.37 Å and 1 F at 2.20 Å, while one other Zn atom moves 0.8 Å towards the site.", "With self-interaction taken out, the study in r²SCAN traps an electron 0.61 eV from the conduction-band bottom, at a charge of 0. Methods can differ by half an eV or more on such a carrier, even on one structure.", "These further numbers aren't settled. A state at a charge of 0 isn't counted, since a carrier is bound less than in r²SCAN with its self-interaction taken out. If it is counted, then by HSE06's own states, at +1, 0 and −1, the metastable (+1/0) lies 0.16 eV below the conduction-band bottom.", "No starting structure put a second electron into the first one's distortion, so a state with two may lie lower than any here, which would deepen its level or add one.", "The remaining notes are on the crystal's structure and ground state.", "The crystal's relaxation began in space group P2_1/m with 14 atoms in the primitive cell, and ended within 0.03 Å of the higher symmetry of space group Cmcm."]}, "run_times": {"this_property": ["Our DFT code, r²SCAN single point, 2 runs (14 atoms): 8 s (60 k-points) and 16 s (234 k-points) on 4 vCPUs (AMD EPYC).", "Our DFT code, HSE06 single point with band energies (14 atoms, 30 k-points, bands at 7 k-points): 61 s on 16 vCPUs (AMD EPYC).", "Our DFT code, r²SCAN single point with band energies (14 atoms, 108 k-points, bands at 4 k-points): 12 s on 4 vCPUs (AMD EPYC).", "Our DFT code, r²SCAN DFPT Γ-point phonons, permittivity and Born charges with their ground state (14 atoms, 60 k-points, further k-points of its own for the field's response): 36 s on 16 vCPUs (AMD EPYC).", "pydefect, finite-size charge corrections, 11 runs: 2 to 4 s each on 4 vCPUs, summing to 27 s.", "Its runs, timed or not, include those on the perfect crystal, and the semilocal search for the defect's structures."]}}